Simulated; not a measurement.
{"material": "amorphous SiO₂/largely crystalline HfO₂ with an oxide layer of 50% Dy and 50% Zr, at 3.6×10¹⁴ cations/cm²", "family": "thinner and thicker dipole layers between amorphous silica and largely crystalline hafnia", "design": {"dopant": "Dy", "codopant": "Zr", "share": 50, "cations": 4}, "added_cations_1e14_per_cm2": {"Dy": 1.81, "Zr": 1.81}, "method": "Learned potentials made this structure. NEP89 quenched the two films, and PET-MAD relaxed them, and then, with every mass set to 25 u, melted the middle of the stack at 5000 K, held it at 3200 K for 4.5 ps, cooled it to 1400 K in 9 ps and then to 100 K, and relaxed it. r²SCAN in our DFT code at 500 eV (PAW, Γ point, dipole correction) then relaxed it for up to 12 steps, towards 0.12 eV/Å. Atoms tagged 0 stayed where the potentials put them, and those tagged 2 moved as one body. The undoped stacks' and crystalline oxides' values were calculated beforehand in our DFT code, with the same PAW files. A threshold shift is the vacuum step of a blank, which is the same stack with a layer of HfO₂, less this stack's. The learned potential is poor for open 4f shells, so it melted Y in place of Dy, and only the DFT relaxation tells the two apart. There Dy is trivalent, with its 4f electrons held in the core, so their levels are left out of the gap. The blank's layer has as many cations as this one. What HSE06 adds to the blank is taken from a blank with eight. No cell was tested for whether bonds still join the silica to the hafnia.", "check_against_measurements": "At this dose the method failed its check. With La, Al and Y, mean shifts from the blank were 0.165 V off, where predicting no shift gives 0.166, though the three came out in the measured order. From the stack with no layer, which wasn't the check's zero, they were 0.05 V off. The measured values were interpolated or scaled from other doses, and the other elements and quantities are unchecked at this one. Measured with Dy alone, in other stacks: about −0.25 V from a 1 nm cap, of which an unknown share reached the interface (Van Elshocht et al., Journal of Vacuum Science and Technology B 27, 209, 2009). No measured shift was compared for Zr.", "limits": "There is no silicon channel, gate metal or fixed charge, and the layer was put at the interface by hand. The potentials have no explicit long-range electrostatics. PET-MAD's energies favour large dipoles more than r²SCAN's do, so it probably exaggerates differences between layers. The slab's free faces can set its gap. The melt's height is fixed by an assumed volume for each oxide, which the added thickness mostly repeats.", "note": "This is one small glass. Its step scatters from glass to glass by 0.6 to 1.2 V, depending on the layer, so only the mean of many is a prediction. A state's shares are as our DFT code divides it among the atoms, and another division would give other shares.", "caution": "Some of these results are doubtful; see the notes after them.", "zero_of_the_shifts": "The blank only adds HfO₂ to HfO₂, which should shift nothing, yet its vacuum step lies 0.21 ± 0.05 V from that of the stack with no layer, for an unknown cause. So the zero of these shifts is unsure by about that much, and those from the blank were mostly more negative than the measured ones. This layer's mean shift is negative from the blank and positive from the stack with no layer, so the calculation doesn't show which way it moves a threshold.", "threshold_shift_of_all_cells_V": {"mean": -0.064, "standard_error": 0.065, "cells": 128, "mean_from_the_stack_with_no_layer": 0.15}, "r2SCAN": {"vacuum_step_hafnia_less_silica_eV": -1.303, "slab_gap_eV": 4.33, "highest_filled_state_shares": {"O": 0.95, "Si": 0.0, "Hf": 0.05, "Zr": 0.0, "Dy": 0.0}, "lowest_empty_state_shares": {"O": 0.41, "Si": 0.0, "Hf": 0.58, "Zr": 0.0, "Dy": 0.0}, "threshold_shift_V": 0.64, "largest_force_left_eV_per_angstrom": 0.113, "dopants": {"Dy": {"effective_coordination_number": 5.45, "oxygen_bond_angstrom": 2.269, "share_of_its_oxygens_on_Si": 0.64, "share_of_its_oxygens_on_Hf": 0.36}, "Zr": {"effective_coordination_number": 4.02, "oxygen_bond_angstrom": 2.007, "share_of_its_oxygens_on_Si": 0.56, "share_of_its_oxygens_on_Hf": 0.44}}, "Si_O_Si_bridges": 43, "oxygens_on_one_Si": 10, "O_O_bonds": 0}, "structure_from_the_learned_potentials": {"cell_angstrom": [10.5, 10.5, 28.0], "elements": "O Si Si O Si Si O O O O O O O O Si Si O Si O O Si O Si O O O O O O O O O Si Si Si Si O Si O O O O O O O O O Si Si Si O O Si O Si Si Si O O Si O Si O O O O O O O O Si O O O O Hf O Hf Hf O O Hf O O Hf O O O O O O O O O Hf O O O O Hf Hf O Hf Hf Hf O O Hf O Hf O O Hf Hf Hf O Hf O Hf Hf O Hf O O O O O O O O O O O O Hf O O Hf O O Hf Hf O O Zr O O Dy O O O Zr O O Dy", "tags": "00111101010010011110101010000111100000111001111110000100010111100000100121211221211121122222111212121221122221222221121211111112212111122221121211111111111", "positions_angstrom": [[3.792, 8.636, 7.756], [7.759, 6.128, 6.023], [9.782, 0.991, 9.447], [5.037, 9.819, 12.219], [0.021, 8.708, 9.013], [1.625, 10.25, 10.916], [2.529, 9.743, 5.827], [4.089, 4.904, 9.925], [0.84, 8.974, 7.63], [9.741, 7.31, 9.114], [9.82, 1.981, 8.158], [0.315, 0.647, 6.138], [1.059, 8.868, 10.273], [5.934, 2.507, 5.732], [5.158, 8.145, 8.497], [5.895, 0.685, 11.971], [8.044, 3.325, 11.972], [3.145, 1.34, 9.103], [1.775, 5.373, 10.785], [5.305, 6.587, 8.115], [2.753, 4.093, 10.518], [7.894, 6.068, 7.634], [5.97, 6.005, 13.068], [7.062, 10.428, 5.687], [6.503, 3.251, 9.775], [6.581, 5.103, 5.575], [7.075, 1.338, 7.884], [5.059, 8.904, 5.449], [7.426, 7.683, 5.614], [5.057, 8.282, 10.087], [3.379, 7.737, 12.198], [6.038, 0.803, 10.388], [7.394, 4.213, 10.788], [0.003, 4.905, 6.162], [1.467, 10.311, 6.911], [2.9, 5.617, 5.956], [6.392, 8.9, 7.754], [5.436, 4.038, 6.04], [2.778, 3.596, 12.09], [4.459, 5.492, 13.492], [7.401, 0.732, 12.583], [0.161, 3.307, 6.008], [8.515, 2.015, 5.836], [6.511, 5.219, 11.744], [0.638, 0.964, 10.38], [3.089, 1.181, 14.433], [2.62, 2.816, 9.549], [8.547, 1.785, 12.038], [6.097, 1.789, 9.113], [7.073, 1.446, 6.266], [10.377, 5.223, 7.76], [4.625, 1.343, 8.464], [3.629, 8.592, 6.12], [8.517, 5.028, 9.884], [6.535, 8.962, 6.115], [9.963, 1.967, 6.538], [4.356, 5.309, 8.379], [5.091, 2.559, 15.393], [9.2, 5.596, 5.44], [4.68, 1.457, 14.331], [3.069, 0.252, 10.317], [4.804, 8.312, 11.677], [9.471, 9.949, 9.045], [1.372, 5.433, 5.488], [4.016, 4.548, 5.369], [2.956, 5.472, 7.581], [5.168, 4.098, 7.655], [2.117, 0.875, 7.985], [8.645, 1.479, 10.435], [3.246, 7.139, 5.548], [9.157, 5.873, 8.613], [5.073, 1.826, 12.779], [4.311, 7.412, 22.631], [1.734, 10.313, 12.515], [0.813, 10.226, 22.586], [4.612, 2.756, 17.298], [1.112, 1.013, 18.285], [0.813, 3.606, 21.096], [4.313, 8.858, 21.109], [9.518, 2.448, 17.664], [6.065, 5.021, 20.615], [2.383, 4.907, 18.435], [5.488, 6.842, 17.607], [1.394, 5.443, 14.073], [4.312, 3.605, 21.099], [8.511, 9.23, 14.494], [2.674, 3.243, 17.082], [6.064, 10.271, 20.625], [0.812, 4.971, 22.571], [7.81, 10.225, 22.586], [7.815, 4.972, 22.572], [2.563, 5.02, 20.616], [6.614, 9.191, 16.702], [6.611, 6.227, 14.562], [2.514, 10.0, 18.375], [7.81, 2.168, 22.627], [2.371, 9.548, 16.529], [7.81, 7.412, 22.63], [7.952, 8.948, 19.049], [6.061, 6.267, 22.201], [10.231, 9.437, 15.363], [4.31, 2.166, 22.63], [0.813, 8.859, 21.112], [4.906, 6.146, 15.892], [9.608, 4.541, 18.302], [2.563, 2.491, 20.814], [9.563, 7.745, 20.82], [7.812, 8.858, 21.11], [9.561, 10.271, 20.63], [6.45, 5.393, 18.557], [6.061, 7.744, 20.819], [2.562, 10.272, 20.627], [9.562, 6.266, 22.202], [9.561, 1.024, 22.21], [2.562, 6.267, 22.201], [0.841, 8.851, 19.014], [9.629, 7.909, 18.277], [0.812, 2.168, 22.626], [9.221, 0.688, 18.658], [6.062, 1.02, 22.208], [0.149, 4.42, 16.429], [0.98, 6.288, 15.843], [4.289, 4.102, 18.947], [0.632, 6.188, 18.244], [9.931, 7.544, 16.336], [7.334, 1.021, 18.488], [8.346, 6.221, 18.247], [9.561, 2.492, 20.816], [4.316, 10.224, 22.583], [4.27, 9.051, 19.02], [4.313, 4.971, 22.572], [7.794, 3.866, 19.017], [9.586, 9.848, 17.254], [0.88, 3.714, 19.003], [6.039, 9.993, 18.414], [9.563, 5.02, 20.614], [6.06, 2.492, 20.815], [7.811, 3.607, 21.097], [2.563, 7.746, 20.819], [4.484, 0.893, 17.965], [0.817, 2.284, 16.795], [2.562, 1.022, 22.209], [5.992, 7.562, 12.51], [0.812, 7.412, 22.63], [2.599, 5.792, 12.611], [4.598, 7.93, 15.059], [2.875, 5.94, 16.635], [1.428, 1.896, 13.181], [5.346, 0.002, 14.669], [9.88, 1.715, 12.862], [5.832, 4.427, 16.918], [6.544, 8.885, 14.845], [1.158, 8.126, 14.639], [0.505, 0.994, 15.298], [3.024, 9.361, 14.459]]}, "structure_after_r2SCAN": {"cell_angstrom": [10.5, 10.5, 28.0], "elements": "O Si Si O Si Si O O O O O O O O Si Si O Si O O Si O Si O O O O O O O O O Si Si Si Si O Si O O O O O O O O O Si Si Si O O Si O Si Si Si O O Si O Si O O O O O O O O Si O O O O Hf O Hf Hf O O Hf O O Hf O O O O O O O O O Hf O O O O Hf Hf O Hf Hf Hf O O Hf O Hf O O Hf Hf Hf O Hf O Hf Hf O Hf O O O O O O O O O O O O Hf O O Hf O O Hf Hf O O Zr O O Dy O O O Zr O O Dy", "tags": "00111101010010011110101010000111100000111001111110000100010111100000100121211221211121122222111212121221122221222221121211111112212111122221121211111111111", "positions_angstrom": [[3.792, 8.636, 7.756], [7.759, 6.128, 6.023], [9.801, 1.003, 9.454], [5.142, 9.921, 12.3], [0.029, 8.714, 9.024], [1.642, 10.278, 10.934], [2.529, 9.743, 5.827], [4.105, 4.932, 9.925], [0.84, 8.974, 7.63], [9.737, 7.317, 9.122], [9.82, 1.981, 8.158], [0.315, 0.647, 6.138], [1.066, 8.897, 10.291], [5.934, 2.507, 5.732], [5.158, 8.145, 8.497], [5.982, 0.774, 11.903], [7.985, 3.335, 11.968], [3.142, 1.356, 9.101], [1.764, 5.425, 10.677], [5.305, 6.587, 8.115], [2.752, 4.145, 10.486], [7.894, 6.068, 7.634], [6.058, 6.057, 12.83], [7.062, 10.428, 5.687], [6.506, 3.208, 9.735], [6.581, 5.103, 5.575], [7.075, 1.338, 7.884], [5.059, 8.904, 5.449], [7.426, 7.683, 5.614], [5.069, 8.447, 10.046], [3.463, 7.959, 12.147], [6.148, 0.72, 10.328], [7.407, 4.178, 10.71], [0.003, 4.905, 6.162], [1.467, 10.311, 6.911], [2.9, 5.617, 5.956], [6.392, 8.9, 7.754], [5.436, 4.038, 6.04], [2.803, 3.712, 12.061], [4.508, 5.736, 13.277], [7.472, 0.724, 12.592], [0.161, 3.307, 6.008], [8.515, 2.015, 5.836], [6.492, 5.246, 11.5], [0.66, 0.988, 10.377], [3.306, 1.476, 14.17], [2.63, 2.837, 9.545], [8.601, 1.841, 12.05], [6.098, 1.759, 9.092], [7.073, 1.446, 6.266], [10.377, 5.223, 7.76], [4.625, 1.343, 8.464], [3.629, 8.592, 6.12], [8.577, 4.95, 9.841], [6.535, 8.962, 6.115], [9.963, 1.967, 6.538], [4.356, 5.309, 8.379], [5.169, 3.161, 15.054], [9.2, 5.596, 5.44], [4.841, 1.937, 14.1], [3.085, 0.278, 10.327], [4.917, 8.429, 11.636], [9.482, 9.961, 9.067], [1.372, 5.433, 5.488], [4.016, 4.548, 5.369], [2.956, 5.472, 7.581], [5.168, 4.098, 7.655], [2.117, 0.875, 7.985], [8.689, 1.526, 10.454], [3.246, 7.139, 5.548], [9.157, 5.873, 8.613], [5.241, 2.076, 12.503], [4.834, 7.762, 22.453], [1.755, 10.412, 12.531], [1.336, 10.576, 22.408], [5.082, 3.179, 17.048], [1.618, 1.375, 18.12], [1.336, 3.956, 20.918], [4.836, 9.208, 20.931], [10.026, 2.792, 17.529], [6.588, 5.371, 20.436], [2.886, 5.272, 18.245], [6.092, 7.211, 17.36], [1.516, 5.782, 13.938], [4.835, 3.955, 20.92], [8.976, 9.571, 14.314], [3.134, 3.61, 16.956], [6.588, 10.621, 20.446], [1.335, 5.322, 22.393], [8.333, 10.575, 22.408], [8.338, 5.323, 22.393], [3.086, 5.37, 20.437], [7.137, 9.812, 16.483], [6.812, 6.048, 14.249], [3.004, 10.349, 18.215], [8.333, 2.518, 22.449], [2.945, 9.963, 16.36], [8.333, 7.762, 22.452], [8.451, 9.273, 18.869], [6.585, 6.618, 22.023], [10.677, 9.763, 15.191], [4.834, 2.516, 22.451], [1.336, 9.21, 20.933], [5.406, 6.498, 15.688], [10.099, 4.876, 18.148], [3.086, 2.841, 20.636], [10.086, 8.095, 20.642], [8.335, 9.209, 20.932], [10.084, 10.622, 20.452], [6.946, 5.732, 18.369], [6.585, 8.095, 20.64], [3.085, 10.622, 20.449], [10.085, 6.616, 22.023], [10.084, 1.374, 22.032], [3.085, 6.617, 22.023], [1.358, 9.206, 18.831], [10.102, 8.249, 18.105], [1.335, 2.518, 22.448], [9.796, 1.029, 18.507], [6.585, 1.37, 22.03], [0.654, 4.73, 16.309], [1.41, 6.649, 15.726], [4.807, 4.482, 18.74], [1.142, 6.562, 18.033], [10.333, 7.872, 16.16], [7.92, 1.393, 18.441], [8.856, 6.556, 18.07], [10.084, 2.843, 20.638], [4.839, 10.574, 22.405], [4.794, 9.453, 18.836], [4.836, 5.321, 22.394], [8.287, 4.218, 18.841], [10.093, 10.18, 17.083], [1.391, 4.089, 18.847], [6.56, 10.444, 18.264], [10.086, 5.37, 20.436], [6.584, 2.842, 20.637], [8.334, 3.957, 20.919], [3.086, 8.096, 20.641], [5.082, 1.342, 17.763], [1.297, 2.659, 16.634], [3.085, 1.372, 22.031], [6.145, 7.603, 12.26], [1.335, 7.762, 22.452], [2.664, 6.009, 12.445], [5.294, 8.333, 14.825], [3.377, 6.294, 16.427], [1.509, 2.054, 13.057], [5.618, 0.594, 14.603], [9.916, 1.809, 12.881], [6.359, 4.76, 16.728], [6.974, 9.611, 14.635], [1.675, 8.439, 14.612], [0.867, 1.355, 15.166], [3.491, 9.66, 14.297]]}, "notes_on_the_results": {"known_limit": "Where our DFT code holds a lanthanide's 4f shell in the core, it uses pslibrary's PAW files with an added f projector. That projector was set by agreement with VASP, so a repeat in VASP isn't wholly independent. "}, "run_times": ["melt and quench of 2 cells with the learned potential PET-MAD, 64 runs (155 atoms): 1,913 to 5,503 s each on 4 vCPUs (AMD EPYC, Intel Xeon).", "r²SCAN relaxation in our DFT code, 128 runs (155 atoms): 96 to 713 s each on 16 vCPUs (AMD EPYC, Intel Xeon).", "HSE06 single point in our DFT code, 4 runs (155 atoms): 552 to 812 s each on 16 vCPUs (AMD EPYC)."]}